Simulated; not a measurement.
{"formula": "Ba2TeS", "space_group": "P6_3/mmc", "property": "phonon spectrum", "method": {"name": "harmonic phonons by finite displacements in r²SCAN+rVV10", "program": "The DFT code for the forces and phonopy 4.13 for the interpolation, with our own scripts for the force constants and sums", "known_error": "In our tests of r²SCAN on insulators without moments, the highest optical frequency at Γ, without any longitudinal shift, was typically 1.3% from the measured one (91 crystals) and the entropy at 298 K 1.2% (62), with nine in ten within about 6 and 4%, but one soft polar mode was 30% too low."}, "notes": ["The force constants are from frozen waves at 8 distinct wavevectors, on a superlattice that is at least 18 Å across.", "The LO–TO splitting is from Born charges and ε∞ found by perturbation theory with r²SCAN.", "The optical frequencies at Γ are without the shift of the longitudinal modes.", "The sums over the modes are given whether or not the crystal survives to each temperature, and leave out anharmonicity and thermal expansion.", "An instability between the calculated wavevectors could be missed, as could a weak one to a uniform strain.", "The Debye temperature is that of a Debye spectrum with the same mean frequency, and can lie far from the usual one, which rests on the sound waves.", "The dispersion's lines are in the reciprocal axes of the conventional cell, and run from Γ up to the wave that doubles the primitive cell. A point with * is interpolated, which is least sure for the lowest branches, and can make a real mode imaginary. At ζ = 0 the longitudinal modes have their shift for that direction.", "The values leave out spin–orbit coupling.", "The remaining notes are on the crystal's structure and ground state.", "The gap in r²SCAN+rVV10 is typically 20 to 30% too narrow, by our tests.", "With spin–orbit coupling a gap in r²SCAN+rVV10 is usually too narrow, so it needn't be nearer the real one than the gap without."], "caution": "The crystal's structure or ground state is in some doubt; see the notes after the results.", "values": {"has_imaginary_modes": false, "highest_frequency_cm-1": 227, "optical_frequencies_at_gamma_cm-1": [46, 46, 47, 47, 65, 68, 68, 86, 88, 88, 91, 91, 108, 128, 149, 151, 151, 151, 151, 179, 226], "highest_longitudinal_frequency_at_gamma_cm-1": 227, "frequencies_at_zone_boundary_cm-1": {"A": [25, 25, 25, 25, 38, 38, 62, 62, 62, 62, 90, 90, 90, 90, 108, 108, 144, 144, 151, 151, 151, 151, 226, 226], "M": [48, 52, 56, 68, 69, 69, 70, 71, 81, 90, 94, 95, 98, 105, 108, 113, 120, 124, 153, 153, 157, 157, 191, 194], "L": [50, 50, 63, 63, 68, 68, 69, 69, 84, 84, 95, 95, 104, 104, 111, 111, 121, 121, 153, 153, 157, 157, 192, 192]}, "dispersion_cm-1": {"(ζ, 0, 0)": {"ζ = 0": [0, 0, 0, 46, 46, 47, 47, 65, 68, 68, 86, 88, 91, 91, 100, 108, 128, 149, 151, 151, 151, 179, 211, 226], "ζ = 1/8*": [19, 24, 36, 46, 47, 47, 50, 69, 71, 75, 89, 89, 92, 96, 101, 107, 124, 130, 151, 152, 172, 176, 207, 211], "ζ = 1/4": [34, 42, 50, 51, 52, 57, 67, 71, 75, 91, 92, 94, 94, 97, 106, 108, 117, 121, 152, 152, 169, 180, 184, 205], "ζ = 3/8*": [44, 52, 53, 60, 64, 64, 72, 75, 78, 93, 95, 95, 97, 106, 106, 110, 115, 122, 153, 153, 161, 162, 189, 198], "ζ = 1/2": [48, 52, 56, 68, 69, 69, 70, 71, 81, 90, 94, 95, 98, 105, 108, 113, 120, 124, 153, 153, 157, 157, 191, 194]}, "(ζ, ζ, 0)": {"ζ = 0": [0, 0, 0, 46, 46, 47, 47, 65, 68, 68, 86, 88, 91, 91, 100, 108, 128, 149, 151, 151, 151, 179, 211, 226], "ζ = 1/6*": [44, 49, 49, 51, 55, 62, 69, 74, 75, 93, 93, 97, 98, 99, 105, 107, 113, 120, 154, 154, 168, 176, 184, 200], "ζ = 1/4": [56, 58, 63, 64, 68, 69, 70, 77, 83, 95, 98, 99, 101, 106, 106, 106, 107, 118, 157, 157, 165, 166, 184, 188], "ζ = 1/3*": [64, 64, 65, 65, 66, 79, 79, 79, 80, 96, 96, 102, 103, 104, 104, 110, 110, 113, 155, 155, 176, 176, 176, 176], "ζ = 1/2": [48, 52, 56, 68, 69, 69, 70, 71, 81, 90, 94, 95, 98, 105, 108, 113, 120, 124, 153, 153, 157, 157, 191, 194]}, "(0, 0, ζ)": {"ζ = 0": [0, 0, 0, 46, 46, 47, 47, 65, 68, 68, 86, 88, 88, 91, 91, 128, 133, 149, 151, 151, 151, 151, 226, 227], "ζ = 1/8*": [6, 6, 10, 41, 41, 51, 51, 62, 68, 68, 88, 88, 89, 91, 91, 125, 135, 149, 151, 151, 151, 151, 226, 226], "ζ = 1/4*": [13, 13, 19, 36, 36, 55, 55, 55, 66, 66, 89, 89, 91, 91, 95, 120, 139, 148, 151, 151, 151, 151, 226, 226], "ζ = 3/8*": [19, 19, 29, 31, 31, 47, 58, 58, 64, 64, 89, 89, 90, 90, 101, 114, 142, 146, 151, 151, 151, 151, 226, 226], "ζ = 1/2": [25, 25, 25, 25, 38, 38, 62, 62, 62, 62, 90, 90, 90, 90, 108, 108, 144, 144, 151, 151, 151, 151, 226, 226]}}, "density_of_states": {"bin_width_cm-1": 20, "percent_of_modes": [0, 3, 13, 20, 18, 19, 3, 10, 7, 7, 1, 0]}, "mean_frequency_cm-1": 104, "mean_frequency_by_element_cm-1": {"Ba": 84, "Te": 85, "S": 165}, "debye_temperature_of_the_mean_frequency_K": 200, "widest_gap_cm-1": 0, "zero_point_energy_meV_per_atom": 19.4, "vibrational_free_energy_meV_per_atom": {"50 K": 18, "100 K": 11, "200 K": -18, "298 K": -59, "600 K": -229, "1000 K": -515}, "vibrational_entropy_J_per_K_mol_atoms": {"50 K": 7.9, "100 K": 19.7, "200 K": 35.2, "298 K": 44.8, "600 K": 62.0, "1000 K": 74.7}, "isochoric_heat_capacity_J_per_K_mol_atoms": {"50 K": 13.1, "100 K": 20.4, "200 K": 23.6, "298 K": 24.3, "600 K": 24.8, "1000 K": 24.9}, "isochoric_specific_heat_at_298_K_J_per_g_K": 0.224, "mean_on_site_force_constant_N_per_m": {"Ba": 63, "Te": 60, "S": 53}, "rms_displacement_along_one_axis_at_298_K_Å": {"Ba": 0.109, "Te": 0.11, "S": 0.112}, "rms_displacement_along_one_axis_at_0_K_Å": {"Ba": 0.041, "Te": 0.042, "S": 0.059}, "rms_displacement_by_axis_at_298_K_Å": {"Ba": {"c": 0.105, "perpendicular to c": 0.11}, "Te": {"c": 0.106, "perpendicular to c": 0.112}, "S": {"c": 0.111, "perpendicular to c": 0.113}}}, "structure": {"cell": {"a": 4.691, "c": 15.849}, "sites": [["Ba", "4f", "1/3", "2/3", 0.6123], ["Te", "2c", "1/3", "2/3", 0.25], ["S", "2a", 0, 0, 0]], "relaxed_in": "r²SCAN+rVV10", "starting_structure": "a calculated one from the Alexandria database"}, "ground_state": {"method": "r²SCAN+rVV10", "program": "dft", "energy_above_hull_meV_per_atom": 61, "magnetic_order": "none"}, "notes_on_the_results": {"notes": ["The zone's boundary is listed only where a wave doubles the cell. The softest mode there has 66% of its kinetic energy on Ba and 28% on Te, and moves the atoms mostly perpendicular to c.", "The spectrum has no gap wider than 6 cm⁻¹.", "The remaining notes are on the crystal's structure and ground state.", "Another structure of this formula, one from Alexandria in space group R-3m, lies 30 meV per atom below the crystal."]}, "run_times": {"this_property": ["r²SCAN+rVV10 single point (8 atoms, 96 k-points): 16 s on 4 vCPUs (Intel Xeon).", "r²SCAN+rVV10 single point, 32 runs: from 6 s (8 atoms, 96 k-points) to 92 s (32 atoms, 24 k-points) on 16 vCPUs, summing to 15 min.", "r²SCAN DFPT permittivity and Born charges with their ground state (8 atoms, 72 k-points, further k-points of its own for the field's response): 15 s on 16 vCPUs (AMD EPYC).", "phonopy, phonon spectrum and thermal properties from given force constants (8 atoms): 2 s on 4 vCPUs (AMD EPYC).", "phonopy, phonon density of states from given force constants (8 atoms): 2 s on 4 vCPUs (AMD EPYC).", "phonopy, phonon dispersion from given force constants (8 atoms): 2 s on 4 vCPUs (AMD EPYC).", "Together these used 4.1 vCPU-hours."]}}